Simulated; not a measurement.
{"formula": "C16H10Cl4O6Zn", "space_group": "P-1", "property": "point defect", "of": {"defect": "S on O's site", "site": ["O", "2i", 0.1734, 0.5353, 0.5678]}, "method": {"name": "HSE06 supercell at one k-point, with the atoms held where r²SCAN+rVV10 left them after a search in PBEsol, and corrected for its size", "program": "VASP 6.6.1, with our DFT code for the band gap and the permittivities, and pydefect 0.10.1 for the correction"}, "notes": ["VASP then ran HSE06 on one of the defect's structures and on the perfect cell, with the atoms held. Those are the states that were stable in r²SCAN or might become so, and the hybrid hasn't tested any other charge. The valence-band top is the perfect cell's highest level, moved by r²SCAN's step from its k-point to the true top, and the gap of 4.3 eV is HSE06's by our DFT code.", "An electron that might trap itself beside it wasn't sought. Only the nearest neighbours are listed, so longer bonds may be left out.", "The remaining notes are on the crystal's structure and ground state.", "The gap in r²SCAN+rVV10 is typically 20 to 30% too narrow, by our tests."], "caution": "Some of these results are doubtful; see the notes after them.", "structure": {"cell": {"a": 4.666, "b": 10.249, "c": 18.537, "alpha": 80.19, "beta": 90.49, "gamma": 83.2}, "sites": [["Zn", "2i", 0.1704, 0.0373, 0.4127], ["H", "2i", 0.1682, 0.6113, 0.9017], ["H", "2i", 0.1877, 0.6021, 0.4598], ["H", "2i", 0.2365, 0.3355, 0.2662], ["H", "2i", 0.3412, 0.063, 0.0252], ["H", "2i", 0.3099, 0.3247, 0.8016], ["H", "2i", 0.39, 0.7678, 0.8109], ["H", "2i", 0.3754, 0.0814, 0.2372], ["H", "2i", 0.425, 0.9129, 0.2777], ["H", "2i", 0.4993, 0.6251, 0.5091], ["H", "2i", 0.4541, 0.3063, 0.3895], ["C", "2i", 0.0532, 0.0107, 0.112], ["C", "2i", 0.1039, 0.7172, 0.8974], ["C", "2i", 0.1007, 0.2354, 0.0567], ["C", "2i", 0.1392, 0.7733, 0.5099], ["C", "2i", 0.1555, 0.9438, 0.8411], ["C", "2i", 0.1811, 0.0994, 0.0611], ["C", "2i", 0.2299, 0.8069, 0.8461], ["C", "2i", 0.2426, 0.4218, 0.6897], ["C", "2i", 0.2638, 0.6295, 0.5104], ["C", "2i", 0.3016, 0.5265, 0.635], ["C", "2i", 0.3, 0.97, 0.6756], ["C", "2i", 0.3593, 0.4063, 0.7601], ["C", "2i", 0.3881, 0.4017, 0.2784], ["C", "2i", 0.4596, 0.0014, 0.7411], ["C", "2i", 0.4562, 0.5042, 0.2248], ["C", "2i", 0.489, 0.6138, 0.6517], ["O", "2i", 0.0304, 0.9717, 0.6787], ["O", "2i", 0.0623, 0.2019, 0.4479], ["O", "2i", 0.1734, 0.5353, 0.5678], ["O", "2i", 0.2517, 0.8564, 0.4645], ["O", "2i", 0.2729, 0.0394, 0.795], ["O", "2i", 0.435, 0.9455, 0.6197], ["Cl", "2i", 0.0276, 0.3059, 0.669], ["Cl", "2i", 0.1517, 0.8416, 0.1178], ["Cl", "2i", 0.2622, 0.3445, 0.9925], ["Cl", "2i", 0.3036, 0.5222, 0.1378]], "relaxed_in": "r²SCAN+rVV10", "starting_structure": "a measured one from the Crystallography Open Database"}, "values": {"host_band_gap_eV": 4.28, "stable_charges": [0], "transition_levels": []}, "ground_state": {"method": "r²SCAN+rVV10", "program": "our DFT code", "energy_above_hull_meV_per_atom": 284, "magnetic_order": "none"}, "notes_on_the_results": {"notes": ["Charges from +2 to −2 were calculated, in a supercell of 148 atoms whose images lie 9.3 Å apart. There, at one mean-value k-point, away from Γ, VASP relaxed 15 defect structures with PBEsol, and then, with r²SCAN+rVV10, the best at each charge that the defect held. A relaxation stops, often at its first step in the second functional, once it is predicted to gain under 4 meV more in the first or 8 meV in the second, and that gain is counted. One that runs out of steps may have up to 50 meV left. The size correction (after Kumagai and Oba) uses a static permittivity of 3.1 to 3.9 by axis. Of three sites it is on the one that is lowest at a charge of 0, by 0.81 and 1.13 eV in PBEsol. Its other charges were started only there, and on another site its levels may differ. Of the six sites that O has, only three were calculated.", "The defect is neutral at every Fermi level, with no level found in the gap. No positive state was found to be stable in the gap. No negative state was found to be stable in the gap.", "Counting from the valence-band top, the study from r²SCAN+rVV10's energies, in the same gap, has no level in the gap.", "At a charge of 0, it has 2 C at 1.74 to 1.77 Å, where O had 2 C at 1.36 to 1.41 Å, and lies 0.3 Å off the site.", "HSE06 often makes so wide a gap too narrow, by a few tenths of an eV or, in the widest, by over 2 eV, so levels may lie further from one edge or both than is given, and one just inside the true gap may be missed.", "The remaining notes are on the crystal's structure and ground state.", "Its volume ends 5% smaller than in the measured structure from which it began. The calculation leaves out thermal and zero-point expansion."], "on_the_method": {"known_error": "This sort of defect wasn't checked systematically, but donors' levels deeper than 0.1 eV were 0.3 eV from measured ones on average, and anion vacancies' 0.5 eV."}}, "run_times": {"this_property": ["Our DFT code, r²SCAN single point, 2 runs (74 atoms): 9 s (12 k-points) and 27 s (48 k-points) on 16 vCPUs (AMD EPYC).", "Our DFT code, r²SCAN single point with band energies, 3 runs (74 atoms): from 15 s (30 k-points, bands at 4 k-points) to 23 s (12 k-points, bands at 22 k-points) on 16 vCPUs (AMD EPYC), summing to 61 s.", "Our DFT code, HSE06 single point with band energies (74 atoms, 8 k-points, bands at 2 k-points): 6.5 min on 32 vCPUs (Intel Xeon).", "Our DFT code, r²SCAN DFPT Γ-point phonons, permittivity and Born charges with their ground state (74 atoms, 12 k-points, further k-points of its own for the field's response): 3.3 min on 16 vCPUs (AMD EPYC).", "pydefect, finite-size charge corrections, 11 runs: 2 to 4 s each on 4 vCPUs (Intel Xeon), summing to 25 s.", "Its runs, timed or not, include those on the perfect crystal, and the semilocal search for the defect's structures."]}}